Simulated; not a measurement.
{"formula": "Ga2Te2Se", "space_group": "Cc", "property": "band gap", "method": {"name": "HSE06, without phonons or spin–orbit coupling, but for the values that name the coupling", "program": "dft", "known_error": "In our tests on 150 semiconductors to which it gave 1 to 4 eV, HSE06 missed the measured gap by 0.3 eV on average, and was up to about 1 eV too narrow in ionic ones."}, "notes": ["The change that spin–orbit coupling makes to the gap is from HSE06 made self-consistent with it.", "In our tests on 16 gaps under 4 eV, HSE06 with the coupling was 0.2 eV narrower than measured on average, and it can be 1 eV narrower in an ionic crystal."], "values": {"band_gap_eV": 1.94, "gap_type": "direct", "valence_top_at": "Γ", "conduction_bottom_at": "Γ", "least_direct_gap_eV": 1.94, "band_gap_with_spin_orbit_eV": 1.7, "least_direct_gap_with_spin_orbit_eV": 1.7}, "measured": ["Measured on Ga2SeTe2 (defect zincblende, vacancies without long-range order, F-43m): band gap 1.27 eV (optical transmission and reflectance).", "Measured on Ga2SeTe2 (defect zincblende with ordered vacancy planes, F-43m): band gap 1.22 eV (optical transmission and reflectance)."], "structure": {"cell": {"a": 12.297, "b": 7.06, "c": 7.907, "beta": 120.76}, "sites": [["Ga", "4a", 0, 0.057, 0], ["Ga", "4a", 0.1551, 0.3948, 0.4973], ["Te", "4a", 0.0133, 0.4159, 0.1093], ["Te", "4a", 0.3562, 0.3877, 0.1137], ["Se", "4a", 0.1992, 0.0888, 0.6331]], "relaxed_in": "r²SCAN+rVV10", "starting_structure": "a calculated one from the Open Quantum Materials Database"}, "ground_state": {"method": "r²SCAN+rVV10", "program": "dft", "energy_above_hull_meV_per_atom": 15, "band_gap_eV": 1.47, "band_gap_with_spin_orbit_eV": 1.29, "magnetic_order": "none"}, "run_times": {"this_property": ["HSE06 single point with band energies, 2 runs (10 atoms): 22 s (16 k-points, bands at 1 k-point) and 1.7 min (60 k-points, bands at 6 k-points) on 16 vCPUs (AMD EPYC).", "HSE06+SOC single point with band energies (10 atoms, 16 k-points, bands at 1 k-point): 3.1 min on 16 vCPUs (AMD EPYC).", "Together these used 83 vCPU-minutes."]}}